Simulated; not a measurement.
{"defect": "O in place of N", "place": "4.5 Å inside the electrode from interface 1", "stack": "amorphous HfO₂ between TaN(001) electrodes", "series": ["O in place of N, in a stack of amorphous HfO₂ between TaN(001) electrodes, by its depth"], "model": "The clean cell has 301 atoms and an area of 126 Å², with sides of 11.2 and 11.2 Å. It repeats the electrode and the oxide with no vacuum, so it's a shorted capacitor with two interfaces, whose outer planes of metal are 18.6 Å apart. The electrode is 5 atomic planes of stoichiometric rock-salt TaN(001). It has r²SCAN's lattice. The oxide has its exact formula, with no further oxygen for the electrode. So thin a glass lies partly in layers along the electrodes. The learned potential PET-MAD melted the oxide and cooled it over 19 ps to its bulk's density, with springs that kept the electrode whole and the layers from mixing. r²SCAN took the lowest of 3 such stacks, moved oxygen between its faces and its middle to let out a frozen charge, tried 28 local disturbances on it (none of the last round lowered it by over 0.06 eV), and relaxed its atoms and period. It is one model, and a real interface has many structures. A barrier comes from a straight line through the oxide's inner potentials, extended towards the metal, though in a glass they can bend. ", "method": "Plane-wave PAW DFT, with waves that fade out about a cutoff of 510 eV and end at 561, a shifted 2×2×1 k-mesh and 0.2 eV of Gaussian smearing, extrapolated to none. The meta-GGA r²SCAN relaxed all the atoms. The screened hybrid HSE06, the meta-GGA LAK and the GGA PBEsol are single points on its structures. Each functional's last run had a search for lower electronic states, and a free spin unless a note says otherwise. A hybrid gives the oxide the widest gap of these, and is the least suited to the metal. The learned potential PET-MAD relaxed 11 starts at this site. r²SCAN relaxed 3 of the resulting forms. Before r²SCAN's lowest form was chosen, another learned potential relaxed 64 distortions of the best so far, and r²SCAN relaxed 1 of the new forms that it gave. The lattice is the clean stack's. Every formation energy includes r²SCAN's step to a 4×4×1 mesh, which is +0.02 eV. The oxide's band edges are its bulk's in the same functional, lined up by the potential at its inner atoms. A glass's lie in the tails of its bands. The cell is neutral, so any charge on the defect comes from the electrodes, whose Fermi level sets it. Every value is for this cell's 8.0 × 10¹³ defects per cm², with no correction to a lone defect. Inside the oxide that density favours smaller charges, lowers a positive defect's levels and raises a negative one's. No value has vibrations or temperature.", "known_errors": "Against 10 measured barriers for electrons, in stacks with stoichiometric interfaces, HSE06 was 1.34 eV off on average (42% of their size), mostly too low. That failed our check, as it did no better between like cases than predicting no change. Against 8 measured barriers for electrons, in stacks with oxidised interfaces, HSE06 was 0.80 eV off on average (25% of their size), mostly too low. That failed our check, as it did no better between like cases than predicting no change. A defect's shift of the barrier had the measured sign in 9 of 9 cases in HSE06, as a median over sites, though 7 of those medians were under 0.1 eV. No formation energy or size of a shift was checked. Where this model's barriers differ from a real gate's, a defect inside the oxide can take another charge there, and its energy differs by about its charge times that. In r²SCAN, doubling the cell's area (at one k-point) lowered the formation energies of charged defects inside the oxide by 0.07 to 0.21 eV in HfO₂ (four cases, averaging 3.5% of their mean size) and by 0.4 to 0.5 eV in SiO₂ (three, 23%). It moved two in amorphous Al₂O₃ by −0.1 and +0.7 eV, the second of which had rebuilt the small cell's glass, and two at an interface by up to 0.06 eV. A harder search, from other random starts, agreed within 0.02 eV in 22 of 23 sampled cases, and lowered one O vacancy in a glass by 1.4 eV (23%). Both used only PET-MAD. Further starts from another learned potential lowered 5 of 50 cases by over 0.1 eV, by a median of 0.4 eV (19%) and up to 4.8, and the method says whether this case had those. No search annealed, so a lower form can still be missed, above all in a glass.", "conventions": "A formation energy exchanges atoms with O₂ molecules and N₂ molecules. Edges and peaks count from the Fermi level, and the near atoms' places from the defect, with z rising through the oxide from interface 1 to 2. The barrier runs from the Fermi level to the oxide's conduction edge. The bands' shift fades towards a far electrode because the two are shorted. The barrier's shift follows that of the bands back to the nearer interface, and a positive one raises the electrode's effective work function.", "the_site_in_the_clean_stack_in_r²SCAN": [{"atom": "N60", "bonds_angstrom": ["Ta 2.20", "Ta 2.21", "Ta 2.22", "Ta 2.22", "Ta 2.23", "Ta 2.30"], "bader_charge": -1.85}], "formation_energy_eV": {"HSE06": -0.72, "LAK": -0.91, "r²SCAN": -0.89, "PBEsol": -0.79}, "shift_of_that_barrier_eV": {"HSE06": 0.02, "LAK": 0.02, "r²SCAN": 0.02, "PBEsol": 0.01}, "agreement_of_the_functionals": {"formation_energy": "the same sign in all, with a spread of 0.19 eV, or 23% of its mean size", "shift_of_the_barrier": "within 0.02 eV of zero in all, with a spread of 0.01 eV"}, "relaxed_structure": {"r²SCAN": {"bonds_angstrom": {"O302": {"Ta71": 2.27, "Ta72": 2.28, "Ta94": 2.28, "Ta42": 2.29, "Ta64": 2.36, "Ta65": 2.42}}, "largest_move_of_a_host_atom_angstrom": {"within 5 Å": 0.11, "beyond": 0.11}, "near_atoms_angstrom": {"O302": [0.0, 0.0, 0.0], "Ta71": [0.57, -2.2, -0.11], "Ta72": [-2.27, -0.21, 0.15], "Ta94": [-0.07, 0.27, 2.27], "Ta42": [-0.09, 0.34, -2.26], "Ta64": [2.22, 0.78, -0.1], "Ta65": [-0.31, 2.39, -0.15], "N37": [0.41, -1.75, -2.27], "N68": [-1.67, -2.38, 0.12], "N59": [2.58, -1.38, 0.05], "N89": [0.48, -1.97, 2.13], "N38": [-2.09, -0.37, -2.08], "N82": [2.08, 0.5, 2.08], "N90": [-2.04, -0.53, 2.27], "N30": [2.15, 0.49, -2.18], "N61": [-2.47, 2.03, -0.15], "N83": [-0.47, 2.45, 2.05]}}}, "other_minima_without_the_electronic_search": {"r²SCAN": [{"eV_higher": 0.95, "bonded_to": "six Ta"}]}, "electrons": {"HSE06": {"oxide_edges_nearest_the_defect_in_the_clean_stack_eV": {"valence": -4.27}, "bader_charges": {"O302": -1.47, "Ta71": 1.91, "Ta72": 1.8, "Ta94": 1.97, "Ta42": 2.06, "Ta64": 2.07, "Ta65": 1.64}, "their_changes_from_the_clean_stack": {"Ta71": 0.0, "Ta72": -0.1, "Ta94": -0.06, "Ta42": -0.02, "Ta64": -0.02, "Ta65": -0.01}, "spin_on_the_near_atoms_muB": 0.0, "shift_of_the_oxide's_bands_eV_by_distance_from_that_interface": {"4 Å": 0.01, "7 Å": 0.02, "9 Å": 0.02, "12 Å": 0.01, "15 Å": 0.01}}, "LAK": {"oxide_edges_nearest_the_defect_in_the_clean_stack_eV": {"valence": -3.64}, "bader_charges": {"O302": -1.47, "Ta71": 1.97, "Ta72": 1.85, "Ta94": 2.03, "Ta42": 2.13, "Ta64": 2.13, "Ta65": 1.69}, "their_changes_from_the_clean_stack": {"Ta71": 0.0, "Ta72": -0.12, "Ta94": -0.07, "Ta42": -0.04, "Ta64": -0.03, "Ta65": -0.02}, "spin_on_the_near_atoms_muB": 0.0, "shift_of_the_oxide's_bands_eV_by_distance_from_that_interface": {"4 Å": 0.0, "7 Å": 0.01, "9 Å": 0.02, "12 Å": 0.01, "15 Å": 0.0}}, "r²SCAN": {"oxide_edges_nearest_the_defect_in_the_clean_stack_eV": {"valence": -3.52}, "bader_charges": {"O302": -1.45, "Ta71": 1.88, "Ta72": 1.78, "Ta94": 1.93, "Ta42": 2.02, "Ta64": 2.04, "Ta65": 1.62}, "their_changes_from_the_clean_stack": {"Ta71": 0.0, "Ta72": -0.1, "Ta94": -0.05, "Ta42": -0.03, "Ta64": -0.02, "Ta65": -0.02}, "spin_on_the_near_atoms_muB": 0.0, "shift_of_the_oxide's_bands_eV_by_distance_from_that_interface": {"4 Å": 0.0, "7 Å": 0.01, "9 Å": 0.02, "12 Å": 0.01, "15 Å": 0.0}}, "PBEsol": {"oxide_edges_nearest_the_defect_in_the_clean_stack_eV": {"valence": -3.16}, "bader_charges": {"O302": -1.39, "Ta71": 1.79, "Ta72": 1.7, "Ta94": 1.83, "Ta42": 1.91, "Ta64": 1.92, "Ta65": 1.55}, "their_changes_from_the_clean_stack": {"Ta71": 0.0, "Ta72": -0.08, "Ta94": -0.04, "Ta42": -0.03, "Ta64": -0.02, "Ta65": -0.01}, "spin_on_the_near_atoms_muB": 0.0, "shift_of_the_oxide's_bands_eV_by_distance_from_that_interface": {"4 Å": 0.0, "7 Å": 0.01, "9 Å": 0.01, "12 Å": 0.01, "15 Å": 0.0}}}, "run_times": ["search of the defect's forms with the learned potential PET-MAD (301 atoms): 211 s on 16 vCPUs (AMD EPYC).", "relaxation with r²SCAN, 5 runs (301 atoms): 140 to 720 s each on 32 vCPUs (AMD EPYC).", "single point with r²SCAN, 4 runs (301 atoms): 437 to 2,897 s each on 32 vCPUs (AMD EPYC).", "relaxations with a learned potential, and not DFT (301 atoms): 14 s on one shared H100.", "single point with HSE06, 2 runs (301 atoms): 314 to 391 s each on one H200.", "single point with LAK, 2 runs (301 atoms): 1,322 to 4,420 s each on 32 vCPUs (AMD EPYC).", "single point with PBEsol, 2 runs (301 atoms): 747 to 2,204 s each on 32 vCPUs (AMD EPYC)."]}